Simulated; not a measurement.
{"subject": "Diffusion of one P adatom on Au(100)", "series": ["Adatoms on Au(100), in which the adatom changes", "P adatoms on metals' fcc (100) faces, in which the substrate's metal changes"], "substrate": "The cell has Au₈₀ and one adatom, in 11.60 × 11.60 Å at 90°, and is 23.7 Å high. It was cut from the fcc crystal (a = 4.101 Å in r²SCAN+rVV10), with close-packed rows along x, and its lowest 32 atoms are held. The clean slab was relaxed in each semilocal method, also from one random shake, which found nothing lower by over 0.02 eV. No other reconstruction was tried, whatever the real face does.", "method": {"r²SCAN+rVV10": "Plane-wave PAW in the DFT code, with a cutoff of 450 eV (the middle of a smooth one), 3 × 3 k-points centred on Γ, Gaussian smearing of 0.15 eV extrapolated to zero, and a dipole correction. Sites and saddles were run without spin, unless a test of each found a lower magnetic state. Each site and saddle is converged to 0.03 eV/Å on DFT's own forces, and each saddle's DFT curvature along its path is negative or nearly zero, unless a doubt says otherwise. Forces had an SCF tolerance of 1e-6 eV an atom, which is looser than the default. Each energy had the default, and the program's search for lower electronic states.", "PBEsol": "Converged in the same way at its own lattice constant (-0.4%), with a cutoff of 420 eV. Its points began at r²SCAN+rVV10's, and it had no search of its own for other sites or paths.", "RPBE": "Converged in the same way at its own lattice constant (+2.4%), with a cutoff of 420 eV. Its points began at r²SCAN+rVV10's, and it had no search of its own for other sites or paths.", "search": "The learned potential PET-MAD-S v1.6.0, corrected to this case's 7 r²SCAN+rVV10 points, proposed the structures. From 5 unlike places it found 1 site and traced 1 path between sites. Exchange with the surface's atoms isn't covered. Every energy here is DFT's, but which sites a saddle joins, and the stability of each point in other directions, rest on that corrected potential.", "left_out": "The energies have no zero-point or thermal part, and no spin–orbit coupling. The cell is neutral, and the surface has no defects but those named."}, "known_errors": ["Against 87 measured barriers on flat faces, mostly of metals, r²SCAN+rVV10's median error is 26% (0.08 eV), more often too high than too low, which misses our mark of 20%. Between cases that share an adatom or a substrate and differ by over 0.1 eV, it has the right order in 169 of 186 pairs, with a mean error of 47% of the mean difference. The measurements have errors too, and those of different laboratories sometimes differ severalfold. On the 67 that all three have, the median errors are 25% in r²SCAN+rVV10, 26% in PBEsol and 19% in RPBE.", "Against 26 measured adsorption energies of metal atoms, nearly all on metals, r²SCAN+rVV10's median error is 26% (0.53 eV; always guessing the measured median gives 15%), and it binds too strongly in 21. That misses our mark of 10%.", "A harder search from other starts, begun on another potential, was made for 24 random cases of this sort. It changed none of 31 barriers by over 0.03 eV, and 2 more had a value in only one of the searches. Rearranged structures are only met by chance, and it met one over 0.1 eV below the usual search's lowest in 1 of those cases. In one its lowest site was 1.6 eV (20%) higher.", "In 15 random cases on flat metals, two more layers with a finer k-mesh and more vacuum changed barriers by a mean of 0.01 eV (2% of their mean size) and at most 0.03 eV, and adsorption energies by a mean of 0.04 eV (1% or less of their mean size) and at most 0.14 eV. In 1 case the larger cell gave no barrier. In one more the two cells' lowest sites were unlike structures, 2.8 eV apart.", "In 11 random cases on flat metals, a wider cell changed barriers by a mean of 0.01 eV (3% of their mean size) and at most 0.07 eV, and adsorption energies by a mean of 0.04 eV (1% of their mean size) and at most 0.11 eV. In one more the two cells' lowest sites were unlike structures, 1.1 eV apart."], "meanings": "An adsorption energy is from the clean slab and the free atom, and is negative where the atom binds. A barrier for hopping is the highest saddle on the lowest route that was found from the adatom's lowest site to a copy of it, less that site's energy. A structure counts as rearranged, and not as a site, if an atom of the slab has left its place, or if the adatom lies over 2 Å below where it would touch the slab from above (by covalent radii).", "energies_eV": {"barrier for hopping, in the easiest direction": {"r²SCAN+rVV10": 0.957, "PBEsol": 1.043, "RPBE": 0.877}, "adsorption energy": {"r²SCAN+rVV10": -4.093, "PBEsol": -4.594, "RPBE": -3.517}}, "agreement_between_methods": ["The barrier for hopping spans 0.166 eV among these 3 methods, or 17% of their mean size.", "The adsorption energy spans 1.077 eV among these 3 methods, or 26% of their mean size.", "They agree on the sign of each energy that more than one of them gives."], "rates_per_second": {"about": "At 25, 100, 250 and 400 °C, for crossing one copy of that saddle from the site that its barrier counts from, by transition-state theory with no tunnelling or recrossing. Every method takes r²SCAN+rVV10's prefactors, which treat the adatom alone, on a held slab, as a quantum harmonic oscillator. The prefactors haven't been checked against measurements, and an error of 0.1 eV in a barrier changes a rate 49-fold at 25 °C and 5.6-fold at 400 °C.", "hopping, in the easiest direction": {"prefactor": "3.5e12, 3.5e12, 3.5e12, 3.6e12 (from vibrations of 6.8, 6.8 and 6.9 THz at the site, and 9.4 and 9.5 THz across the saddle)", "r²SCAN+rVV10": "2.3e-4, 4.2e-1, 2.1e3, 2.4e5", "PBEsol": "8.1e-6, 2.9e-2, 3.2e2, 5.5e4", "RPBE": "5.2e-3, 5.0e0, 1.3e4, 9.7e5", "fastest_over_slowest": "6.4e2, 1.7e2, 40, 17"}}, "routes_in_r²SCAN+rVV10": {"barrier for hopping, in the easiest direction": "Routes of this height span the whole plane. On the corrected potential one of them has 1 move, of 2.9 Å, and advances by (-2.9, 0.0) Å."}, "sites_and_saddles_in_r²SCAN+rVV10": {"lowest site": {"place": "a fourfold hollow", "nearest_neighbours_A": "4 Au at 2.43", "height_over_the_clean_slab's_outermost_atom_A": 1.22, "most_displaced_atom_of_the_slab": "Au, by 0.12 Å", "adatom's_Bader_charge_e": 0.11, "adatom's_Hirshfeld_moment_muB": 0.0, "change_in_the_work_function_eV": 0.03, "atoms_around_the_adatom_A": "P 0.00 0.00 0.00; Au 1.51 -1.51 -1.14; Au 1.51 1.51 -1.14; Au -1.51 1.51 -1.14; Au -1.51 -1.51 -1.15; Au 0.00 0.00 -3.31"}, "saddle of the hop": {"energy_over_the_lowest_site_eV": 0.957, "place": "a bridge", "nearest_neighbours_A": "2 Au at 2.26", "height_over_the_clean_slab's_outermost_atom_A": 1.64, "most_displaced_atom_of_the_slab": "Au, by 0.23 Å", "adatom's_Bader_charge_e": 0.21, "adatom's_Hirshfeld_moment_muB": 0.0, "change_in_the_work_function_eV": 0.07, "adatom's_rough_share_of_the_motion_along_the_path": 0.91, "atoms_around_the_adatom_A": "P 0.00 0.00 0.00; Au 1.66 0.00 -1.54; Au -1.66 0.00 -1.54; Au 1.45 2.93 -1.62; Au -1.45 -2.93 -1.62; Au -1.45 2.93 -1.62; Au 1.45 -2.93 -1.62; Au 0.00 1.42 -3.64; Au 0.00 -1.42 -3.64"}}, "clean_surface": {"work_function_eV": {"r²SCAN+rVV10": 5.12, "PBEsol": 5.16, "RPBE": 4.89}, "top_layer's_d_band_centre_from_the_Fermi_level_eV": {"r²SCAN+rVV10": {"Au": -3.55}}}, "free_atom": {"moment_muB": {"r²SCAN+rVV10": 3.0, "PBEsol": 3.0, "RPBE": 3.0}}, "run_times": ["r²SCAN+rVV10 relaxation of a bulk metal in the DFT code (1 atoms): 8 s on 8 vCPUs (AMD EPYC).", "r²SCAN+rVV10 relaxation of a clean slab (80 atoms): 464 s on 16 vCPUs (AMD EPYC).", "search for sites and paths on the learned potential PET-MAD-S v1.6.0 (81 atoms): 62 s on 8 vCPUs (Intel Xeon).", "r²SCAN+rVV10 single points that steer the search in the DFT code (81 atoms): 18 s on one H100.", "search for sites and paths on the learned potential PET-MAD-S v1.6.0, corrected to the DFT points so far, 2 runs (81 atoms): 163 to 212 s each on 8 vCPUs (AMD EPYC).", "r²SCAN+rVV10 points that settle a minimum, and its search for lower states, in the DFT code (81 atoms): 40 s on one H100.", "r²SCAN+rVV10 points that settle a saddle, and its search for lower states, in the DFT code (81 atoms): 52 s on one H100.", "r²SCAN+rVV10 single point of a clean slab, with the search for lower states, in the DFT code (80 atoms): 709 s on 16 vCPUs (Intel Xeon).", "r²SCAN+rVV10 states of a free atom in the DFT code (1 atoms): 36 s on 8 vCPUs (AMD EPYC).", "r²SCAN+rVV10 single points for the adatom's vibrations in the DFT code, 2 runs (81 atoms): 26 to 35 s each on one H100.", "PBEsol relaxation of a bulk metal in the DFT code (1 atoms): 7 s on 8 vCPUs (AMD EPYC).", "PBEsol relaxation of a clean slab, 2 runs (80 atoms): 29 to 380 s each on 16 vCPUs (AMD EPYC, Intel Xeon).", "PBEsol single point of a clean slab, with the search for lower states, in the DFT code (80 atoms): 315 s on 16 vCPUs (Intel Xeon).", "PBEsol states of a free atom in the DFT code (1 atoms): 12 s on 8 vCPUs (AMD EPYC).", "PBEsol points that settle a minimum, and its search for lower states, in the DFT code (81 atoms): 34 s on one H100.", "PBEsol points that settle a saddle, and its search for lower states, in the DFT code (81 atoms): 33 s on one H100.", "RPBE relaxation of a bulk metal in the DFT code (1 atoms): 7 s on 8 vCPUs (AMD EPYC).", "RPBE relaxation of a clean slab, 2 runs (80 atoms): 28 to 1,158 s each on 16 vCPUs (AMD EPYC, Intel Xeon).", "RPBE single point of a clean slab, with the search for lower states, in the DFT code (80 atoms): 595 s on 16 vCPUs (Intel Xeon).", "RPBE states of a free atom in the DFT code (1 atoms): 13 s on 8 vCPUs (AMD EPYC).", "RPBE points that settle a minimum, and its search for lower states, in the DFT code (81 atoms): 32 s on one H100.", "RPBE points that settle a saddle, and its search for lower states, in the DFT code (81 atoms): 33 s on one H100."]}